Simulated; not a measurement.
{"series": "Responses to fields and strains: GaN with n Gd on cation sites, in a cell of 48 formula units, stress-free", "what_changes": "the number n", "about": "These values are gathered from the members' own records, and the series may have further members that aren't given here. A pair of members is compared in the methods that have both. The methods disagree on it if two put it in opposite orders, each by more than any stated margin, and it's otherwise too close to tell if one is within that margin. Signs are counted likewise. A percentage is null where the mean size is within the margin. Agreement between methods doesn't show that they're right.", "quantities": [{"quantity": "the wurtzite phase's static permittivity along c", "methods_and_checks": ["DFT, for one domain at 0 K, from structures that the learned potential PET-MAD proposed. Each functional has its own relaxations. Against measurements, the static permittivity of stress-free cells in r²SCAN+rVV10 had errors of +0 to +1% (2 values) in GaN."], "members": [{"member": "n = 0 (Ga48N48)", "r²SCAN+rVV10": 10.54, "r²SCAN": 10.63, "PBEsol": 11.19, "LDA": 10.7, "HSE06": 10.28}, {"member": "n = 2 (Ga46Gd2N48)", "r²SCAN+rVV10": 10.99, "r²SCAN": 11.08, "PBEsol": 11.65, "LDA": 11.17, "HSE06": 10.72}, {"member": "n = 4 (Ga44Gd4N48)", "r²SCAN+rVV10": 11.61, "r²SCAN": 11.71, "PBEsol": 12.31, "LDA": 11.83, "HSE06": 11.33}, {"member": "n = 8 (Ga40Gd8N48)", "r²SCAN+rVV10": 12.64, "r²SCAN": 12.75, "PBEsol": 13.36, "LDA": 12.9, "HSE06": 12.34}, {"member": "n = 12 (Ga36Gd12N48)", "r²SCAN+rVV10": 13.76, "r²SCAN": 13.87, "PBEsol": 14.53, "LDA": 14.09, "HSE06": 13.43}, {"member": "n = 16 (Ga32Gd16N48)", "r²SCAN+rVV10": 15.0, "r²SCAN": 15.15, "PBEsol": 15.79, "LDA": 15.3, "HSE06": 14.68}, {"member": "n = 20 (Ga28Gd20N48)", "r²SCAN+rVV10": 15.12, "r²SCAN": 15.23, "PBEsol": 15.88, "LDA": 15.48, "HSE06": 14.69}, {"member": "n = 24 (Ga24Gd24N48)", "r²SCAN+rVV10": 17.38, "r²SCAN": 17.63, "PBEsol": 18.19, "LDA": 17.72, "HSE06": 17.29}], "agreement": {"margin": 0.05, "all methods": {"on_each_member's_sign": {"agree": 8, "disagree": 0}, "on_each_pair's_order": {"agree": 27, "disagree": 0, "too_close_to_tell": 1}}, "r²SCAN against r²SCAN+rVV10": {"on_each_member's_sign": {"agree": 8, "disagree": 0}, "on_each_pair's_order": {"agree": 28, "disagree": 0}, "mean_difference": 0.126, "mean_absolute_difference_as_percent_of_the_mean_size": 0.9, "mean_absolute_difference_in_changes_between_members_as_percent_of_their_mean_size": 1.8}, "PBEsol against r²SCAN+rVV10": {"on_each_member's_sign": {"agree": 8, "disagree": 0}, "on_each_pair's_order": {"agree": 28, "disagree": 0}, "mean_difference": 0.733, "mean_absolute_difference_as_percent_of_the_mean_size": 5.5, "mean_absolute_difference_in_changes_between_members_as_percent_of_their_mean_size": 2.5}, "LDA against r²SCAN+rVV10": {"on_each_member's_sign": {"agree": 8, "disagree": 0}, "on_each_pair's_order": {"agree": 28, "disagree": 0}, "mean_difference": 0.269, "mean_absolute_difference_as_percent_of_the_mean_size": 2.0, "mean_absolute_difference_in_changes_between_members_as_percent_of_their_mean_size": 3.2}, "HSE06 against r²SCAN+rVV10": {"on_each_member's_sign": {"agree": 8, "disagree": 0}, "on_each_pair's_order": {"agree": 27, "disagree": 0, "too_close_to_tell": 1}, "mean_difference": -0.285, "mean_absolute_difference_as_percent_of_the_mean_size": 2.1, "mean_absolute_difference_in_changes_between_members_as_percent_of_their_mean_size": 3.6}}}, {"quantity": "the wurtzite phase's e33, in C/m²", "methods_and_checks": ["DFT, for one domain at 0 K, from structures that the learned potential PET-MAD proposed. Each functional has its own relaxations. This quantity wasn't checked against measurements in GaN."], "members": [{"member": "n = 0 (Ga48N48)", "r²SCAN+rVV10": 0.79, "r²SCAN": 0.73, "PBEsol": 0.75, "LDA": 0.81, "HSE06": 0.77}, {"member": "n = 2 (Ga46Gd2N48)", "r²SCAN+rVV10": 0.88, "r²SCAN": 0.81, "PBEsol": 0.84, "LDA": 0.9, "HSE06": 0.86}, {"member": "n = 4 (Ga44Gd4N48)", "r²SCAN+rVV10": 1.04, "r²SCAN": 0.98, "PBEsol": 1.02, "LDA": 1.09, "HSE06": 1.02}, {"member": "n = 8 (Ga40Gd8N48)", "r²SCAN+rVV10": 1.2, "r²SCAN": 1.14, "PBEsol": 1.2, "LDA": 1.27, "HSE06": 1.19}, {"member": "n = 12 (Ga36Gd12N48)", "r²SCAN+rVV10": 1.43, "r²SCAN": 1.36, "PBEsol": 1.45, "LDA": 1.53, "HSE06": 1.4}, {"member": "n = 16 (Ga32Gd16N48)", "r²SCAN+rVV10": 1.59, "r²SCAN": 1.51, "PBEsol": 1.62, "LDA": 1.69, "HSE06": 1.56}, {"member": "n = 20 (Ga28Gd20N48)", "r²SCAN+rVV10": 1.67, "r²SCAN": 1.6, "PBEsol": 1.68, "LDA": 1.74, "HSE06": 1.64}, {"member": "n = 24 (Ga24Gd24N48)", "r²SCAN+rVV10": 2.2, "r²SCAN": 2.14, "PBEsol": 2.23, "LDA": 2.31, "HSE06": 2.2}], "agreement": {"margin": 0.015, "all methods": {"on_each_member's_sign": {"agree": 8, "disagree": 0}, "on_each_pair's_order": {"agree": 28, "disagree": 0}}, "r²SCAN against r²SCAN+rVV10": {"on_each_member's_sign": {"agree": 8, "disagree": 0}, "on_each_pair's_order": {"agree": 28, "disagree": 0}, "mean_difference": -0.0662, "mean_absolute_difference_as_percent_of_the_mean_size": 4.9, "mean_absolute_difference_in_changes_between_members_as_percent_of_their_mean_size": 1.5}, "PBEsol against r²SCAN+rVV10": {"on_each_member's_sign": {"agree": 8, "disagree": 0}, "on_each_pair's_order": {"agree": 28, "disagree": 0}, "mean_difference": -0.00125, "mean_absolute_difference_as_percent_of_the_mean_size": 1.8, "mean_absolute_difference_in_changes_between_members_as_percent_of_their_mean_size": 6.2}, "LDA against r²SCAN+rVV10": {"on_each_member's_sign": {"agree": 8, "disagree": 0}, "on_each_pair's_order": {"agree": 28, "disagree": 0}, "mean_difference": 0.0675, "mean_absolute_difference_as_percent_of_the_mean_size": 5.0, "mean_absolute_difference_in_changes_between_members_as_percent_of_their_mean_size": 7.5}, "HSE06 against r²SCAN+rVV10": {"on_each_member's_sign": {"agree": 8, "disagree": 0}, "on_each_pair's_order": {"agree": 28, "disagree": 0}, "mean_difference": -0.02, "mean_absolute_difference_as_percent_of_the_mean_size": 1.5, "mean_absolute_difference_in_changes_between_members_as_percent_of_their_mean_size": 2.2}}}, {"quantity": "the wurtzite phase's d33 with its plane clamped, in pm/V", "methods_and_checks": ["DFT, for one domain at 0 K, from structures that the learned potential PET-MAD proposed. Each functional has its own relaxations. This quantity wasn't checked against measurements in GaN."], "members": [{"member": "n = 0 (Ga48N48)", "r²SCAN+rVV10": 1.96, "r²SCAN": 1.82, "PBEsol": 1.96, "LDA": 1.98, "HSE06": 1.92}, {"member": "n = 2 (Ga46Gd2N48)", "r²SCAN+rVV10": 2.37, "r²SCAN": 2.22, "PBEsol": 2.41, "LDA": 2.42, "HSE06": 2.34}, {"member": "n = 4 (Ga44Gd4N48)", "r²SCAN+rVV10": 3.11, "r²SCAN": 2.94, "PBEsol": 3.24, "LDA": 3.24, "HSE06": 3.06}, {"member": "n = 8 (Ga40Gd8N48)", "r²SCAN+rVV10": 4.17, "r²SCAN": 3.97, "PBEsol": 4.43, "LDA": 4.4, "HSE06": 4.12}, {"member": "n = 12 (Ga36Gd12N48)", "r²SCAN+rVV10": 5.58, "r²SCAN": 5.35, "PBEsol": 6.06, "LDA": 6.01, "HSE06": 5.5}, {"member": "n = 16 (Ga32Gd16N48)", "r²SCAN+rVV10": 7.08, "r²SCAN": 6.83, "PBEsol": 7.7, "LDA": 7.55, "HSE06": 6.99}, {"member": "n = 20 (Ga28Gd20N48)", "r²SCAN+rVV10": 8.44, "r²SCAN": 8.16, "PBEsol": 8.97, "LDA": 8.76, "HSE06": 8.37}, {"member": "n = 24 (Ga24Gd24N48)", "note": "Its own record lists a doubt. The wurtzite phase's softest strain has a modulus of 19 GPa in r²SCAN+rVV10, 14 GPa in r²SCAN, 31 GPa in PBEsol, 31 GPa in LDA and 33 GPa in HSE06, so the constants d that involve it are uncertain.", "r²SCAN+rVV10": 12.87, "r²SCAN": 12.66, "PBEsol": 13.75, "LDA": 13.4, "HSE06": 13.07}], "agreement": {"margin": 0.05, "all methods": {"on_each_member's_sign": {"agree": 8, "disagree": 0}, "on_each_pair's_order": {"agree": 28, "disagree": 0}}, "r²SCAN against r²SCAN+rVV10": {"on_each_member's_sign": {"agree": 8, "disagree": 0}, "on_each_pair's_order": {"agree": 28, "disagree": 0}, "mean_difference": -0.204, "mean_absolute_difference_as_percent_of_the_mean_size": 3.6, "mean_absolute_difference_in_changes_between_members_as_percent_of_their_mean_size": 1.4}, "PBEsol against r²SCAN+rVV10": {"on_each_member's_sign": {"agree": 8, "disagree": 0}, "on_each_pair's_order": {"agree": 28, "disagree": 0}, "mean_difference": 0.368, "mean_absolute_difference_as_percent_of_the_mean_size": 6.5, "mean_absolute_difference_in_changes_between_members_as_percent_of_their_mean_size": 8.7}, "LDA against r²SCAN+rVV10": {"on_each_member's_sign": {"agree": 8, "disagree": 0}, "on_each_pair's_order": {"agree": 28, "disagree": 0}, "mean_difference": 0.273, "mean_absolute_difference_as_percent_of_the_mean_size": 4.8, "mean_absolute_difference_in_changes_between_members_as_percent_of_their_mean_size": 5.5}, "HSE06 against r²SCAN+rVV10": {"on_each_member's_sign": {"agree": 8, "disagree": 0}, "on_each_pair's_order": {"agree": 28, "disagree": 0}, "mean_difference": -0.0262, "mean_absolute_difference_as_percent_of_the_mean_size": 1.3, "mean_absolute_difference_in_changes_between_members_as_percent_of_their_mean_size": 2.0}}}, {"quantity": "the wurtzite phase's thickness coupling kt², in %", "methods_and_checks": ["DFT, for one domain at 0 K, from structures that the learned potential PET-MAD proposed. Each functional has its own relaxations. This quantity wasn't checked against measurements in GaN."], "members": [{"member": "n = 0 (Ga48N48)", "r²SCAN+rVV10": 1.6, "r²SCAN": 1.4, "PBEsol": 1.5, "LDA": 1.7, "HSE06": 1.6}, {"member": "n = 2 (Ga46Gd2N48)", "r²SCAN+rVV10": 2.1, "r²SCAN": 1.8, "PBEsol": 1.9, "LDA": 2.2, "HSE06": 2.1}, {"member": "n = 4 (Ga44Gd4N48)", "r²SCAN+rVV10": 3.1, "r²SCAN": 2.7, "PBEsol": 3.0, "LDA": 3.3, "HSE06": 3.0}, {"member": "n = 8 (Ga40Gd8N48)", "r²SCAN+rVV10": 4.3, "r²SCAN": 3.8, "PBEsol": 4.3, "LDA": 4.7, "HSE06": 4.3}, {"member": "n = 12 (Ga36Gd12N48)", "r²SCAN+rVV10": 6.1, "r²SCAN": 5.6, "PBEsol": 6.4, "LDA": 6.9, "HSE06": 6.1}, {"member": "n = 16 (Ga32Gd16N48)", "r²SCAN+rVV10": 7.8, "r²SCAN": 7.2, "PBEsol": 8.2, "LDA": 8.6, "HSE06": 7.7}, {"member": "n = 20 (Ga28Gd20N48)", "r²SCAN+rVV10": 9.5, "r²SCAN": 8.8, "PBEsol": 9.7, "LDA": 10.0, "HSE06": 9.6}, {"member": "n = 24 (Ga24Gd24N48)", "r²SCAN+rVV10": 15.5, "r²SCAN": 14.8, "PBEsol": 16.0, "LDA": 16.5, "HSE06": 15.8}], "agreement": {"margin": 0.15, "all methods": {"on_each_member's_sign": {"agree": 8, "disagree": 0}, "on_each_pair's_order": {"agree": 28, "disagree": 0}}, "r²SCAN against r²SCAN+rVV10": {"on_each_member's_sign": {"agree": 8, "disagree": 0}, "on_each_pair's_order": {"agree": 28, "disagree": 0}, "mean_difference": -0.487, "mean_absolute_difference_as_percent_of_the_mean_size": 7.8, "mean_absolute_difference_in_changes_between_members_as_percent_of_their_mean_size": 4.1}, "PBEsol against r²SCAN+rVV10": {"on_each_member's_sign": {"agree": 8, "disagree": 0}, "on_each_pair's_order": {"agree": 28, "disagree": 0}, "mean_difference": 0.125, "mean_absolute_difference_as_percent_of_the_mean_size": 3.6, "mean_absolute_difference_in_changes_between_members_as_percent_of_their_mean_size": 5.9}, "LDA against r²SCAN+rVV10": {"on_each_member's_sign": {"agree": 8, "disagree": 0}, "on_each_pair's_order": {"agree": 28, "disagree": 0}, "mean_difference": 0.488, "mean_absolute_difference_as_percent_of_the_mean_size": 7.8, "mean_absolute_difference_in_changes_between_members_as_percent_of_their_mean_size": 7.8}, "HSE06 against r²SCAN+rVV10": {"on_each_member's_sign": {"agree": 8, "disagree": 0}, "on_each_pair's_order": {"agree": 28, "disagree": 0}, "mean_difference": 0.025, "mean_absolute_difference_as_percent_of_the_mean_size": 1.2, "mean_absolute_difference_in_changes_between_members_as_percent_of_their_mean_size": 2.5}}}, {"quantity": "the wurtzite phase's C33, in GPa", "methods_and_checks": ["DFT, for one domain at 0 K, from structures that the learned potential PET-MAD proposed. Each functional has its own relaxations. Against measurements, the stiffness of stress-free cells in r²SCAN+rVV10 had errors of −2 to +5% (5 values) in GaN."], "members": [{"member": "n = 0 (Ga48N48)", "r²SCAN+rVV10": 404.0, "r²SCAN": 399.0, "PBEsol": 382.0, "LDA": 409.0, "HSE06": 401.0}, {"member": "n = 2 (Ga46Gd2N48)", "r²SCAN+rVV10": 369.0, "r²SCAN": 365.0, "PBEsol": 348.0, "LDA": 372.0, "HSE06": 367.0}, {"member": "n = 4 (Ga44Gd4N48)", "r²SCAN+rVV10": 336.0, "r²SCAN": 332.0, "PBEsol": 316.0, "LDA": 338.0, "HSE06": 334.0}, {"member": "n = 8 (Ga40Gd8N48)", "r²SCAN+rVV10": 289.0, "r²SCAN": 286.0, "PBEsol": 271.0, "LDA": 289.0, "HSE06": 288.0}, {"member": "n = 12 (Ga36Gd12N48)", "r²SCAN+rVV10": 256.0, "r²SCAN": 253.0, "PBEsol": 239.0, "LDA": 255.0, "HSE06": 254.0}, {"member": "n = 16 (Ga32Gd16N48)", "r²SCAN+rVV10": 224.0, "r²SCAN": 222.0, "PBEsol": 210.0, "LDA": 224.0, "HSE06": 223.0}, {"member": "n = 20 (Ga28Gd20N48)", "r²SCAN+rVV10": 198.0, "r²SCAN": 196.0, "PBEsol": 187.0, "LDA": 199.0, "HSE06": 196.0}, {"member": "n = 24 (Ga24Gd24N48)", "r²SCAN+rVV10": 171.0, "r²SCAN": 169.0, "PBEsol": 162.0, "LDA": 172.0, "HSE06": 169.0}], "agreement": {"margin": 1.5, "all methods": {"on_each_member's_sign": {"agree": 8, "disagree": 0}, "on_each_pair's_order": {"agree": 28, "disagree": 0}}, "r²SCAN against r²SCAN+rVV10": {"on_each_member's_sign": {"agree": 8, "disagree": 0}, "on_each_pair's_order": {"agree": 28, "disagree": 0}, "mean_difference": -3.12, "mean_absolute_difference_as_percent_of_the_mean_size": 1.1, "mean_absolute_difference_in_changes_between_members_as_percent_of_their_mean_size": 1.3}, "PBEsol against r²SCAN+rVV10": {"on_each_member's_sign": {"agree": 8, "disagree": 0}, "on_each_pair's_order": {"agree": 28, "disagree": 0}, "mean_difference": -16.5, "mean_absolute_difference_as_percent_of_the_mean_size": 5.9, "mean_absolute_difference_in_changes_between_members_as_percent_of_their_mean_size": 5.6}, "LDA against r²SCAN+rVV10": {"on_each_member's_sign": {"agree": 8, "disagree": 0}, "on_each_pair's_order": {"agree": 28, "disagree": 0}, "mean_difference": 1.38, "mean_absolute_difference_as_percent_of_the_mean_size": 0.6, "mean_absolute_difference_in_changes_between_members_as_percent_of_their_mean_size": 2.2}, "HSE06 against r²SCAN+rVV10": {"on_each_member's_sign": {"agree": 8, "disagree": 0}, "on_each_pair's_order": {"agree": 28, "disagree": 0}, "mean_difference": -1.88, "mean_absolute_difference_as_percent_of_the_mean_size": 0.7, "mean_absolute_difference_in_changes_between_members_as_percent_of_their_mean_size": 0.7}}}]}